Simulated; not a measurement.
{"formula": "Ca2Pt4AlSn3", "space_group": "P-4m2", "property": "Bader charges", "method": {"name": "r²SCAN, with Bader's analysis of the density", "program": "our DFT code", "known_error": "In our tests on over 100 crystals, our DFT code's and VASP's mean charges of an element differed by 0.01 e in the median, and by about 0.3 e at most, in perchlorates, where our DFT code's match a calculation with all the electrons."}, "notes": ["Sites are numbered by element in the order of the structure's list, and are given only where an element's atoms differ by 0.05 e or more.", "A Bader charge is not an oxidation state: in a salt it's usually smaller, and in an alloy it also counts how the atoms share the space.", "Our own script averages the atoms' charges, and gives any maximum of the density on a bond between two like atoms of a non-metal or metalloid to those atoms.", "Electrons between the atoms, as in an electride, count as an atom's unless the density has a maximum there.", "The values leave out spin–orbit coupling."], "structure": {"cell": {"a": 4.406, "c": 11.004}, "sites": [["Ca", "2g", 0, 0.5, 0.2518], ["Pt", "1a", 0, 0, 0], ["Pt", "1b", 0.5, 0.5, 0], ["Pt", "2g", 0, 0.5, 0.6281], ["Al", "1c", 0.5, 0.5, 0.5], ["Sn", "1d", 0, 0, 0.5], ["Sn", "2g", 0, 0.5, 0.8654]], "relaxed_in": "r²SCAN", "starting_structure": "a calculated one from the Alexandria database"}, "values": {"mean_charges_e": {"Ca": 1.46, "Pt": -1.56, "Al": 1.75, "Sn": 0.53}, "charges_of_unlike_sites_e": {"Pt1": -0.99, "Pt2": -0.99, "Pt3": -2.14}, "mean_basin_volumes_Å3": {"Ca": 14.5, "Pt": 28.4, "Al": 8.8, "Sn": 20.6}}, "ground_state": {"method": "r²SCAN", "program": "our DFT code", "energy_above_hull_meV_per_atom": 93, "magnetic_order": "none"}, "run_times": {"this_property": ["Our DFT code, r²SCAN single point with Bader charges (10 atoms, 384 k-points): 61 s on 4 vCPUs (Intel Xeon)."]}}